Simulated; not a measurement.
{"formula": "YMg3Pt", "space_group": "P2_1/m", "property": "plasma frequency and Fermi velocity", "method": {"name": "r²SCAN", "program": "The DFT code and BoltzTraP2 26.3.1", "known_error": "In our tests on 28 metals, its plasma frequencies missed the measured ones by 13% in the median and were mostly too high, most of all in the magnets Fe and FeSn, at 1.7 and 2.6 times the measured."}, "notes": ["BoltzTraP2 interpolated the bands from 1887 irreducible k-points. The sums over the Fermi surface are at 300 K, without spin–orbit coupling. The plasma frequency is Drude's, unscreened. All electrons are taken to have one mean free path λ, which isn't calculated. Correlations that make electrons heavier are left out."], "values": {"plasma_frequency_eV": 3.79, "rms_fermi_velocity_1e5_m_per_s": 5.0, "resistivity_times_mean_free_path_1e-16_ohm_m2": 18.9, "lowest_plasma_frequency_eV": 3.33, "highest_plasma_frequency_eV": 4.39, "resistivity_times_mean_free_path_along_best_axis_1e-16_ohm_m2": 14.8, "resistivity_times_mean_free_path_along_worst_axis_1e-16_ohm_m2": 23.2}, "structure": {"cell": {"a": 5.437, "b": 5.8, "c": 7.372, "beta": 107.32}, "sites": [["Y", "2e", 0.1103, 0.25, 0.399], ["Mg", "2e", 0.0239, 0.25, 0.897], ["Mg", "4f", 0.4939, 0.5009, 0.7938], ["Pt", "2e", 0.6786, 0.25, 0.5366]], "relaxed_in": "r²SCAN", "starting_structure": "a calculated one from the Alexandria database"}, "ground_state": {"method": "r²SCAN", "program": "dft", "energy_above_hull_meV_per_atom": 41, "magnetic_order": "none"}, "notes_on_the_results": {"notes": ["The plasma frequency is 4.39 eV at 4° from c, 3.56 along b and 3.33 at 4° from the normal to the bc plane, with a root mean square of 3.79. On their own k-mesh, these sums have 0.49 states per eV and atom at the Fermi level.", "The resistivity times λ is 14.8 × 10⁻¹⁶ Ω m² along c, 20.9 along b and 23.2 normal to the bc plane, with a harmonic mean of 18.9."]}, "run_times": {"this_property": ["r²SCAN single point with band energies, 8 runs (10 atoms, 200 k-points): from 11 s (bands at 273 k-points) to 39 s (bands at 320 k-points) on 16 vCPUs (AMD EPYC), summing to 2.6 min.", "BoltzTraP2, band interpolation and Boltzmann transport, 4 runs (10 atoms, 5 bands): from 4 s (105 irreducible k-points) to 19 s (1,887 irreducible k-points) on 4 vCPUs (AMD EPYC), summing to 33 s.", "Together these used 44 vCPU-minutes."]}}